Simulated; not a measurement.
{"formula": "TcSbO2F8", "space_group": "P2_1/c", "property": "band gap under pressure", "method": {"name": "r²SCAN+rVV10, from cells of slightly less and more volume with the shape and atoms relaxed, at 0 K", "program": "dft", "known_error": "In our tests of r²SCAN on nine mostly stiff crystals without moments, the gap's dE/d ln V was on average 1.0 eV from the measured one and its dE/dP 7 meV per GPa, though a soft crystal's error per GPa can be many times that."}, "notes": ["Its molecules, chains or layers are only weakly bound to one another, so the modulus, and any slope per GPa, is rough.", "The slopes leave out spin–orbit coupling, which can change them.", "The remaining notes are on the crystal's structure and ground state.", "The gap of a halide in r²SCAN+rVV10 is typically 25 to 35% too narrow, by our tests."], "caution": "Some of these results are doubtful; see the notes after them.", "values": {"gap_slope_with_pressure_meV_per_GPa": 25.4, "gap_slope_with_log_volume_eV": -0.49, "least_direct_gap_slope_with_log_volume_eV": -0.48, "hydrostatic_bulk_modulus_GPa": 19.4}, "structure": {"cell": {"a": 7.082, "b": 10.261, "c": 11.381, "beta": 126.04}, "sites": [["Tc", "4e", 0.0022, 0.1725, 0.155], ["Sb", "4e", 0.402, 0.0177, 0.6824], ["O", "4e", 0.053, 0.5259, 0.3144], ["O", "4e", 0.2548, 0.7437, 0.4439], ["F", "4e", 0.0435, 0.1348, 0.0151], ["F", "4e", 0.1296, 0.2507, 0.3292], ["F", "4e", 0.1756, 0.1497, 0.6462], ["F", "4e", 0.1885, 0.6126, 0.1451], ["F", "4e", 0.2825, 0.0186, 0.4859], ["F", "4e", 0.3783, 0.1189, 0.2828], ["F", "4e", 0.3807, 0.6461, 0.7781], ["F", "4e", 0.4765, 0.5148, 0.6203]], "relaxed_in": "r²SCAN+rVV10", "starting_structure": "a measured one from the Crystallography Open Database"}, "ground_state": {"method": "r²SCAN+rVV10", "program": "dft", "energy_above_hull_meV_per_atom": 0, "band_gap_eV": 3.72, "band_gap_with_spin_orbit_eV": 3.7, "magnetic_order": "none"}, "notes_on_the_results": {"notes": ["With 2% less and more volume (steps of 0.02 in ln V), and the shape and atoms relaxed, the pressure changes by +0.42 and −0.35 GPa, which is a bulk modulus of 19.4 GPa. Each 1% of volume changes a by 0.29%, b by 0.30% and c by 0.41%, and the angles too.", "The r²SCAN+rVV10 gap changes by +7 meV when squeezed and by −12 meV when stretched, so dE/d ln V is −0.49 eV and dE/dP is 25.4 meV per GPa. The two sides differ, so that slope is rough.", "The gap stays direct, so the least direct gap has nearly the same slope.", "Its elastic constants didn't settle whether the structure is mechanically stable, and these results are for it with its symmetry kept.", "A slope of under 1 eV in the volume is within the method's error, so even its sign is unsure.", "The remaining notes are on the crystal's structure and ground state.", "Its volume ends 7% smaller than in the measured structure from which it began. The calculation leaves out thermal and zero-point expansion."]}, "run_times": {"this_property": ["r²SCAN+rVV10 relaxation in a fixed cell, 9 runs (48 atoms, 72 k-points): from 36 s (3 steps) to 3.6 min (7 steps) on 16 vCPUs, summing to 17 min.", "r²SCAN+rVV10 single point with band energies, 3 runs (48 atoms, 16 k-points, bands at 57 k-points): 59 to 70 s each on 16 vCPUs (Intel Xeon), summing to 3.3 min.", "Together these used 5.5 vCPU-hours."]}}